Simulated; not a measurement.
{"formula": "KSrCrCl6", "space_group": "P-31c", "property": "band gap", "method": {"name": "HSE06, without phonons or spin–orbit coupling", "program": "dft", "known_error": "In our tests on 44 magnetic insulators of 3d metals, HSE06 missed the measured gap, mostly an edge of absorption, by 0.7 eV on average, and was usually too wide."}, "notes": ["HSE06's band edges were sought on its k-mesh, at points where the ground state's bands lie at or near their edges, and where its own levels pointed to a narrower gap. So a place that symmetry doesn't fix is usually taken from those bands, and is only rough.", "Excitations within a partly filled d shell can absorb light far below this gap.", "Coordinates of k are in the reciprocal axes of the conventional cell.", "The remaining notes are on the crystal's structure and ground state.", "r²SCAN+U+rVV10 can choose the wrong magnetic order, or give one to a crystal that really has none."], "caution": "The crystal's structure or ground state is in some doubt; see the notes after the results.", "structure": {"cell": {"a": 6.984, "c": 12.174}, "sites": [["K", "2b", 0, 0, 0], ["Sr", "2c", "1/3", "2/3", 0.25], ["Cr", "2d", "2/3", "1/3", 0.25], ["Cl", "12i", 0.0553, 0.395, 0.6361]], "relaxed_in": "r²SCAN+U+rVV10 (U = 1 eV on Cr)", "starting_structure": "a calculated one from the Alexandria database"}, "values": {"band_gap_eV": 4.31, "gap_type": "direct", "valence_top_at": "near k = (0.54, −0.25, 0.43)", "conduction_bottom_at": "near k = (0.54, −0.25, 0.43)", "least_direct_gap_eV": 4.31, "sizes_of_the_largest_moments_within_atomic_spheres_μB": {"Cr": 2.78}}, "ground_state": {"method": "r²SCAN+U+rVV10", "program": "dft", "energy_above_hull_meV_per_atom": 56, "band_gap_eV": 3.06, "magnetic_order": "ferromagnetic", "kind_of_order_is_decided_in_this_method": false}, "notes_on_the_results": {"notes": ["Both edges belong to the majority spin.", "The conduction bands are as low at a point near k = (0.67, −0.33, 0.33), to within 0.01 eV.", "The remaining notes are on the crystal's structure and ground state.", "The magnetic order is undecided, since the lowest states are too close to rank with confidence."]}, "run_times": {"this_property": ["HSE06 single point with band energies (18 atoms, 12 k-points, bands at 4 k-points, spin-polarised): 52 s on 16 vCPUs (AMD EPYC)."]}}